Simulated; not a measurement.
{"formula": "Bi2WO4(TeO3)2", "space_group": "C2/c", "property": "point defect", "of": {"defect": "Te vacancy"}, "method": {"name": "r²SCAN+rVV10 supercell at one k-point, searched from several starting structures in PBEsol, corrected for its size, and set against HSE06's band edges", "program": "VASP 6.6.1, with our DFT code for the band edges and the permittivity, and pydefect 0.10.1 for the correction"}, "notes": ["Charges from +4 to −4 were calculated, in a supercell of 90 atoms whose images lie 10.4 Å apart. There, at one mean-value k-point, away from Γ, VASP relaxed 62 defect structures with PBEsol, and then, with r²SCAN+rVV10, the best at each charge that the defect held. A relaxation stops, often at its first step in the second functional, once it is predicted to gain under 4 meV more in the first or 8 meV in the second, and that gain is counted. One that runs out of steps may have up to 50 meV left. The size correction (after Kumagai and Oba) uses a static permittivity of 17 to 32 by axis.", "At a charge of −2 or above, the vacancy's holes can bond the anions around it in many ways. So further starting structures brought those anions together, or moved one towards the empty site. The most promising new structures, if any, were also relaxed in r²SCAN+rVV10, and count where it finds them clearly lower. A still lower one isn't ruled out.", "The remaining notes are on the crystal's structure and ground state.", "Without spin–orbit coupling, a wide gap in r²SCAN+rVV10 of an oxide of Bi is typically within about 10% of the measured edge of absorption.", "With spin–orbit coupling a gap in r²SCAN+rVV10 is usually too narrow, so it needn't be nearer the real one than the gap without."], "caution": "Some of these results are doubtful; see the notes after them.", "structure": {"cell": {"a": 12.478, "b": 5.584, "c": 12.224, "beta": 91.19}, "sites": [["Bi", "8f", 0.0921, 0.2443, 0.0463], ["W", "4e", 0, 0.8142, 0.25], ["Te", "8f", 0.1928, 0.2682, 0.3581], ["O", "8f", 0.0021, 0.0961, 0.8998], ["O", "8f", 0.0761, 0.3942, 0.4383], ["O", "8f", 0.1101, 0.3849, 0.7409], ["O", "8f", 0.1156, 0.1096, 0.2453], ["O", "8f", 0.2186, -0.0024, 0.4499]], "relaxed_in": "r²SCAN+rVV10", "starting_structure": "a calculated one from the Materials Project"}, "values": {"host_band_gap_eV": 3.9, "stable_charges": [2, 1, 0, -4], "further_charges_may_be_stable": true, "transition_levels": [{"charges": "+2/+1", "above_valence_band_eV": 0.42, "below_conduction_band_eV": 3.48}, {"charges": "+1/0", "above_valence_band_eV": 1.2, "below_conduction_band_eV": 2.71}, {"charges": "0/-4", "above_valence_band_eV": 1.61, "below_conduction_band_eV": 2.29}], "formation_energy_with_fermi_level_at_valence_band_top_eV": {"+2": 3.17, "+1": 3.59, "0": 4.79, "-1": 6.53, "-2": 8.39, "-4": 11.23}, "formation_energy_with_fermi_level_in_mid_gap_eV": 3.42, "growth_for_these_energies": {"favours_the_defect": "most", "chemical_potentials_from_elements_at_0_K_eV": {"Te": -1.24}, "in_equilibrium_with": ["O₂ gas at 1000 K and 1 bar", "solid Bi₂WO₆ from the Materials Project"]}, "opposite_growth": {"chemical_potentials_from_elements_at_0_K_eV": {"Te": 0.0}, "in_equilibrium_with": ["elemental Te"], "adds_to_formation_energy_eV": 1.24}, "unpaired_electrons": {"+2": 0, "+1": 1, "0": 2, "-4": 0}, "capture_of_a_carrier": {"charge_before": 0, "captures": "electron", "zero_phonon_line_eV": 2.16, "relaxation_energy_eV": 1.58, "mean_phonon_energy_meV": 44, "huang_rhys_factor": 35.6, "classical_barrier_to_nonradiative_capture_eV": 0.05, "emission_peak_if_radiative_eV": null, "emission_width_at_300_K_eV": null}}, "ground_state": {"method": "r²SCAN+rVV10", "program": "our DFT code", "energy_above_hull_meV_per_atom": 0, "magnetic_order": "none"}, "notes_on_the_results": {"notes": ["Aligned by the mean electrostatic potential, HSE06's valence-band top lies 0.50 eV below r²SCAN+rVV10's, and its conduction-band bottom 0.35 eV above r²SCAN+rVV10's, whose gap is 3.06 eV with the supercell's settings. These values leave out spin–orbit coupling, which narrows the ground state's gap by 0.27 eV. Unless it is said below, a deep level stays put while those edges move, so its depth changes by that edge's shift.", "The level (0/−4) takes more than one electron at once (negative U), and there the charge −1 lies 0.13 eV higher, −2 lies 0.38 eV higher and −3 lies 0.23 eV higher with its hole self-trapped (and its self-interaction taken out).", "At a charge of −4, its 3 nearest O (at first 1.90 Å away) move by up to 0.7 Å outwards. At a charge of 0, with two unpaired electrons and 96% of the atoms' spin on two O, one O atom nearby moves 1.6 Å, into the empty site, and then has 1 O at 1.23 Å, while 2 other O atoms move 0.9 to 1.0 Å. At a charge of +1, with one unpaired electron and 88% of the atoms' spin on three O, one O atom nearby moves 2.2 Å, into the empty site, and then has 2 O at 1.38 Å. At a charge of +2, one O atom nearby moves 2.4 Å, into the empty site, and then has 2 O at 1.34 Å.", "At a charge of −2 it or the atoms near it can rearrange, but the best such structure that was found misses being stable by 0.38 eV where it comes nearest: one O atom nearby moves 1.2 Å, and then has 1 O at 1.45 Å.", "At a charge of 0 the defect can capture an electron from the conduction-band bottom, which frees 2.16 eV. The atoms then move, by 7.7 amu^½ Å in mass-weighted distance, and give 1.58 eV to phonons, so the emission peaks at 0.58 eV. Of that relaxation, 0.24 eV is the correction for the cell's size, mostly for the ions' polarisation beyond it. The motion and its forces are only those within the cell. By the forces that set off that motion, the phonons' mean energy is 44 meV, and so the Huang–Rhys factor is 36. That makes the band 0.62 eV wide at half its height in the cold, and 0.75 eV at 300 K. The two states' parabolas cross 0.05 eV up, which is the classical barrier to capture without light. Any error in HSE06's gap passes into these energies. This capture is at the level (0/−1), 1.74 eV above the valence-band top and 2.16 eV below the conduction-band bottom. That isn't among the levels above, since the state at a charge of −1 misses being stable by 0.13 eV where it comes nearest. In that state, with one unpaired electron and 92% of the atoms' spin on two O, one O atom nearby moves 1.3 Å, and then has 1 O at 1.32 Å, while one other O atom moves 0.8 Å away from the site. Stiff modes rule the phonons' mean energy, so the Huang–Rhys factor is a lower bound. By these energies so much of what the capture frees goes to phonons that it would hardly give light, so its peak and width are only for information. The electron is taken from its band's edge, though by this method it first traps itself in this crystal, by 0.42 eV, which would lower the zero-phonon line by as much. In our tests in GaN, this method's emission peaks were 0.15 to 0.9 eV too low.", "With the Fermi level at the conduction-band bottom, Bi on Te's site and a distant vacancy of Bi together cost 0.6 eV less, so there this vacancy may turn into such a pair.", "These numbers aren't settled, and are only for information. With the Fermi level at the valence-band top, the formation energy came out at 5.04 eV at a charge of +4.", "With the Fermi level at the valence-band top, the formation energy is 4.19 eV at a charge of +3 and 9.84 eV at −3. By these runs those charges are never stable, and in a larger cell the defect may not keep +3.", "O₂ is taken as no richer than at 1000 K and 1 bar, and all else is at 0 K. With the Fermi level less than 1.10 eV below the conduction-band bottom its energy is below zero, so it would form until it had pushed the Fermi level back.", "The size correction reaches 2.1 eV, so the energy at a charge of −4 is less sure. The level (+2/+1) lies inside r²SCAN's own valence band, and would leave the gap if it moved with that edge to HSE06's. Each charge's spin was chosen at a k-point that splits degenerate levels, and in PBEsol unless another came close there, so a higher one may be the true one. Only the nearest neighbours are listed, so longer bonds may be left out. In such a compound of Bi and W, HSE06's gap may be too wide as well as too narrow, and the levels' depths err with it. The edges' error also passes into the formation energies of charged states, and of those with a shallow or localised carrier.", "The remaining notes are on the crystal's structure and ground state.", "The ground state's band edges weren't searched for again with spin–orbit coupling, so its gap with that may be too wide."], "on_the_method": {"known_error": "This sort of defect wasn't checked systematically, but donors' levels deeper than 0.1 eV were 0.4 eV from measured ones on average, and anion vacancies' 0.6 eV; formation energies were 0.5 eV off for Schottky and Frenkel pairs, nearly all in halides, and a like calculation of neutral oxygen vacancies was 0.8 eV off."}}, "run_times": {"this_property": ["Our DFT code, r²SCAN single point (30 atoms, 24 k-points): 17 s on 4 vCPUs (AMD EPYC).", "Our DFT code, r²SCAN single point (30 atoms, 108 k-points): 17 s on 16 vCPUs (AMD EPYC).", "Our DFT code, r²SCAN single point with band energies, 2 runs (30 atoms, 24 k-points): 10 s (bands at 44 k-points) and 10 s (bands at 12 k-points) on 16 vCPUs (AMD EPYC).", "Our DFT code, HSE06 single point with band energies (30 atoms, 24 k-points, bands at 1 k-point): 2.9 min on 16 vCPUs (AMD EPYC).", "Our DFT code, r²SCAN single point with band energies (30 atoms, 60 k-points, bands at 4 k-points): 19 s on 16 vCPUs (Intel Xeon).", "Our DFT code, r²SCAN DFPT Γ-point phonons, permittivity and Born charges with their ground state (30 atoms, 24 k-points, further k-points of its own for the field's response): 1.8 min on 16 vCPUs (Intel Xeon).", "pydefect, finite-size charge corrections, 67 runs: 2 to 6 s each on 4 vCPUs, summing to 3.1 min.", "Its runs, timed or not, include those on the perfect crystal, and any on an element, but not those behind its hull of competing phases."]}}